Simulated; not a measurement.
{"series": "Substitutes for C, and its vacancy, at the basal 90° Shockley partial (C core; double period) in 4H-SiC", "what_changes": "the defect", "about": "These values are gathered from the members' own records, and the series may have further members that aren't given here. A pair of members is compared in the methods that have both. The methods disagree on it if two put it in opposite orders, each by more than any stated margin, and it's otherwise too close to tell if one is within that margin. Signs are counted likewise. A percentage is null where the mean size is within the margin. Agreement between methods doesn't show that they're right.", "quantities": [{"quantity": "the binding energy at the best place found, with the Fermi level at mid-gap unless a note says otherwise, in eV (positive for attraction)", "methods_and_checks": ["Plane-wave PAW DFT, on periodic arrays of dislocations 1 to 4 nm apart. r²SCAN relaxed the structures, and the other methods are single points. This kind of calculation missed its small check against measurements. In Si, r²SCAN binds neutral O 44% and neutral B 90% more strongly than measured, and neutral Au 53% more weakly, though measurements average over sites. A weaker check of sites, mostly against images of nitride alloys, passed with 9 of 10: in eight cases in GaN, AlN and diamond (four from one experiment) r²SCAN puts the solute on the observed side of the core, as its size alone would, and in GaN it picks the dislocation that gathers more Al, but not the one that gathers more Mg. Binding energies in other hosts, and the charge levels, are unchecked."], "members": [{"member": "vacancy", "note": "Its charge is 0 at the core and +2 in the perfect crystal.", "r²SCAN": 3.63, "HSE06": 3.32, "dielectric-dependent r²SCAN hybrid": 3.57}, {"member": "B", "note": "Its charge is −1 at the core and −1 in the perfect crystal.", "r²SCAN": 1.29, "HSE06": 1.28, "dielectric-dependent r²SCAN hybrid": 1.31}, {"member": "N", "note": "Its charge is +1 at the core and +1 in the perfect crystal.", "r²SCAN": 0.52, "HSE06": 0.55, "dielectric-dependent r²SCAN hybrid": 0.54}, {"member": "O", "note": "Its charge is 0 at the core and +2 in the perfect crystal.", "r²SCAN": 3.18, "HSE06": 2.78, "dielectric-dependent r²SCAN hybrid": 3.13}, {"member": "F", "note": "Its charge is +1 at the core and +1 in the perfect crystal.", "r²SCAN": 3.74, "HSE06": 3.62, "dielectric-dependent r²SCAN hybrid": 3.82}, {"member": "Si", "r²SCAN": 3.06, "HSE06": 3.05, "dielectric-dependent r²SCAN hybrid": 3.12}, {"member": "P", "note": "Its charge is +1 at the core and +1 in the perfect crystal.", "r²SCAN": 1.77, "HSE06": 1.79, "dielectric-dependent r²SCAN hybrid": 1.81}, {"member": "S", "note": "Its charge is +1 at the core and +2 in the perfect crystal. Its record lists doubts.", "r²SCAN": 1.61, "HSE06": 1.31, "dielectric-dependent r²SCAN hybrid": 1.6}, {"member": "Cl", "note": "Its charge is +1 at the core and +3 in the perfect crystal.", "r²SCAN": 3.05, "HSE06": 2.64, "dielectric-dependent r²SCAN hybrid": 2.96}], "agreement": {"margin": 0.03, "all methods": {"on_each_member's_sign": {"agree": 9, "disagree": 0}, "on_each_pair's_order": {"agree": 33, "disagree": 1, "too_close_to_tell": 2}}, "HSE06 against r²SCAN": {"on_each_member's_sign": {"agree": 9, "disagree": 0}, "on_each_pair's_order": {"agree": 33, "disagree": 1, "too_close_to_tell": 2}, "mean_difference": -0.168, "mean_absolute_difference_as_percent_of_the_mean_size": 7.4, "mean_absolute_difference_in_changes_between_members_as_percent_of_their_mean_size": 16.1}, "dielectric-dependent r²SCAN hybrid against r²SCAN": {"on_each_member's_sign": {"agree": 9, "disagree": 0}, "on_each_pair's_order": {"agree": 34, "disagree": 0, "too_close_to_tell": 2}, "mean_difference": 0.00111, "mean_absolute_difference_as_percent_of_the_mean_size": 2.0, "mean_absolute_difference_in_changes_between_members_as_percent_of_their_mean_size": 5.1}}}]}